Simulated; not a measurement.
{"formula": "La3Rh2AgIn3", "space_group": "P-62m", "property": "orbital make-up of the electronic states", "method": {"name": "r²SCAN, with Löwdin's projections of the states", "program": "our DFT code", "known_error": "In our tests on 61 crystals, our DFT code and VASP agreed within 0.05 eV on a centre and 1 point on a share nine times in ten, but another choice of orbitals often changes a share by 10 to 60% of itself, and typically moves a centre by 0.1 eV, or by 0.3 for an early metal's d and 0.7 for a metal's p."}, "notes": ["Our DFT code projects the states on free atoms' orbitals, made orthogonal by Löwdin's method, and our own script averages over energy, so counts and shares are approximate.", "A shell's centre is the mean energy of the middle 80% of its filled states, over all its element's atoms, and its marks are the means around their 10% and 90% points. Its count includes its share of the bonds, so a formally empty shell has one too.", "Energies are from the Fermi level, and states are counted down to −12 eV, or −17 for La 5d, In 5s and In 5p. A shell may have gaps between its marks, so its centre is a mean and needn't be a level. Weight in a distant band can pull a mark far out, and the centre too.", "Densities of states are of both spins, and are converged to about 5%, except beside narrow peaks and in dips. Those at the Fermi level are averaged over about 0.1 eV, so beside a steep edge they take in its tail.", "The rest of the states lies in shells that aren't named, such as most elements' outer s, or in no orbital, as between the atoms. Most metals' empty p shells aren't projected on, so their neighbours' counts and shares take in part of that weight.", "The d shell of La is wide enough to take in part of the neighbours' states, so its weight in the filled states and at the Fermi level can be too high.", "The f shell of La is empty in the free atom, so its count is mixed in from other states, and its weight in the filled states and at the Fermi level depends much on the projection.", "These states are calculated without spin–orbit coupling, which would split In 5p."], "structure": {"cell": {"a": 7.696, "c": 4.211}, "sites": [["La", "3f", 0.4211, 0, 0], ["Rh", "2d", "1/3", "2/3", 0.5], ["Ag", "1a", 0, 0, 0], ["In", "3g", 0.7471, 0, 0.5]], "relaxed_in": "r²SCAN", "starting_structure": "a calculated one from the Open Quantum Materials Database"}, "values": {"filled_shells": {"La 5d": {"electrons_per_atom": 2.1, "centre_eV": -2.15, "lower_mark_eV": -5.3, "upper_mark_eV": -0.3}, "La 4f": {"electrons_per_atom": 0.2, "centre_eV": -1.47, "lower_mark_eV": -3.3, "upper_mark_eV": -0.2}, "Rh 4d": {"electrons_per_atom": 8.4, "centre_eV": -2.08, "lower_mark_eV": -2.8, "upper_mark_eV": -1.1}, "Ag 4d": {"electrons_per_atom": 9.7, "centre_eV": -5.42, "lower_mark_eV": -6.2, "upper_mark_eV": -4.6}, "In 5s": {"electrons_per_atom": 1.2, "centre_eV": -5.61, "lower_mark_eV": -7.4, "upper_mark_eV": -2.0}, "In 5p": {"electrons_per_atom": 2.0, "centre_eV": -2.17, "lower_mark_eV": -5.5, "upper_mark_eV": -0.3}}, "states_at_the_fermi_level_per_eV_per_atom": 0.67, "mean_states_per_eV_per_atom_in_ranges_from_the_fermi_level": {"−1.5 to 0 eV": 0.66, "−0.3 to 0 eV": 0.59, "0 to 0.3 eV": 0.76, "0 to 1.5 eV": 0.56}, "shares_at_the_fermi_level_percent": {"La 5d": 37, "In 5p": 33, "Rh 4d": 13, "La 4f": 5, "In 5s": 2, "Ag 4d": 1, "the rest": 8}, "states_at_the_fermi_level_per_eV_per_atom_of_its_element": {"La 5d": 0.74, "La 4f": 0.11, "Rh 4d": 0.39, "Ag 4d": 0.063, "In 5s": 0.037, "In 5p": 0.67}}, "ground_state": {"method": "r²SCAN", "program": "our DFT code", "energy_above_hull_meV_per_atom": 18, "magnetic_order": "none"}, "notes_on_the_results": {"notes": ["Within 1.5 eV of the Fermi level the density of states, per eV and atom and averaged over about 0.1 eV, is highest (0.97) at −1.35 eV. Within 1.5 eV of the Fermi level it is lowest (0.29) at +0.75 eV."]}, "run_times": {"this_property": ["Our DFT code, r²SCAN single point with density of states (9 atoms, 324 k-points, 1,600-point k-mesh for the density of states): 27 s on 16 vCPUs (AMD EPYC)."]}}